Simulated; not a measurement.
{"formula": "Li2ZnSnSe4", "space_group": "Pc", "property": "relaxed structure and ground state", "method": {"name": "HSEsol", "program": "dft", "in_general": "The crystal is relaxed with density functional theory in a plane-wave PAW code, using HSEsol, a hybrid of PBEsol with a quarter of exact exchange at short range, with spin. DFT starts from a learned potential's guess (PET-MAD or PET-OMat) where that lies near the starting structure, and from the starting structure too where the guess goes far. A few collinear magnetic orders are tried wherever a moment survives, and the relaxation keeps the starting symmetry unless such an order lowers it. All this is at 0 K, for perfectly ordered crystals, without zero-point energy, spin–orbit coupling, a Hubbard U or long-range dispersion forces. Here r²SCAN relaxes each crystal first and searches its magnetic orders. HSEsol then relaxes it again on a coarser k-mesh, and its energy is corrected to the usual mesh by the change that r²SCAN shows between the two. In HSE06, where we tested it, that leaves an error of about 2 meV per atom in an insulator, and up to 20 in a metal. Where both functionals give a crystal no moments and a gap of over 0.15 eV, and r²SCAN shows that the coarser mesh displaces its structure, that is corrected in the same way.", "caveats": ["HSEsol keeps HSE06's screening length, which HSE06's authors chose partly by its agreement with 13 solids' measured band gaps, and this crystal may have been among them."]}, "values": {"volume_Å3_per_atom": 24.23, "density_g_per_cm3": 4.4, "formation_energy_eV_per_atom": -0.928, "band_gap_eV": 2.59, "least_direct_gap_eV": 2.59, "magnetic_order": "none"}, "structure": {"cell": {"a": 6.667, "b": 7.005, "c": 10.642, "beta": 128.73}, "sites": [["Li", "2a", 0, 0.1595, 0], ["Li", "2a", 0.2533, 0.334, 0.7556], ["Zn", "2a", 0.7465, 0.3248, 0.2507], ["Sn", "2a", 0.4986, 0.1732, 0.5026], ["Se", "2a", 0.1166, 0.1823, 0.4991], ["Se", "2a", 0.3795, 0.3288, 0.2512], ["Se", "2a", 0.627, 0.1667, 0.0079], ["Se", "2a", 0.8685, 0.3446, 0.7507]], "relaxed_in": "HSEsol", "starting_structure": "a measured one from the Crystallography Open Database", "before_relaxation": {"space_group": "Pc", "cell": {"a": 6.685, "b": 7.03, "c": 10.671, "beta": 128.74}, "sites": [["Li", "2a", 0, 0.159, 0], ["Li", "2a", 0.262, 0.3307, 0.766], ["Zn", "2a", 0.7396, 0.3249, 0.248], ["Sn", "2a", 0.4905, 0.1733, 0.4991], ["Se", "2a", 0.1115, 0.1819, 0.4969], ["Se", "2a", 0.3713, 0.329, 0.2493], ["Se", "2a", 0.6181, 0.165, 0.0036], ["Se", "2a", 0.8616, 0.343, 0.7473]]}}, "measured": ["Measured at an unlisted temperature: a = 6.685 Å, b = 7.030 Å, c = 10.671 Å and β = 128.74° (Zhang et al., Dalton Transactions, 2015; COD 7035178). The relaxed volume is 0.9% smaller. In the measured cell, the relaxed fractional coordinates put every atom within 0.10 Å of its measured place."], "notes_on_the_results": {"notes": ["Relaxed Li₂ZnSnSe₄: space group Pc, 16 atoms in the primitive cell, 24.23 Å³ per atom, 4.40 g/cm³", "Neighbours: Li1 and Li2 have 4 Se at 2.51 to 2.56 Å [LiSe₄ tetrahedron, angles 106 to 114°]. Zn has 4 Se (1 at 2.43, 1 at 2.44 and 2 at 2.45 Å) [ZnSe₄ tetrahedron, angles 106 to 114°]. Sn has 4 Se (1 at 2.51 and 3 at 2.52 Å) [SnSe₄ tetrahedron]. Se1, Se2, Se3 and Se4 have 1 Zn at 2.43 to 2.45 Å, 2 Li at 2.51 to 2.56 Å and 1 Sn at 2.51 to 2.52 Å. The shortest Li–Zn distance is 3.97 Å.", "Formation energy: −0.928 eV per atom, from bcc Li (space group Im-3m), hcp Zn (space group P6_3/mmc), grey Sn (space group Fd-3m) and trigonal Se (space group P3_121).", "Magnetism: no moments.", "r²SCAN had relaxed the crystal to 24.89 Å³ per atom.", "Band gap (HSEsol): 2.59 eV, direct, at Γ. On this structure r²SCAN's gap is 2.18 eV, and direct."]}, "run_times": {"this_calculation": ["r²SCAN single point, 2 runs (16 atoms): 23 s (18 k-points) and 24 s (36 k-points, spin-polarised) on 4 vCPUs.", "r²SCAN single point, 2 runs (16 atoms, 96 k-points): 9 to 17 s each on 16 vCPUs (AMD EPYC).", "r²SCAN relaxation (16 atoms, 36 k-points, 4 steps): 8 s on 16 vCPUs (AMD EPYC).", "HSEsol relaxation (16 atoms, 18 k-points, 4 steps): 4.8 min on 16 vCPUs (AMD EPYC).", "r²SCAN single point with band energies (16 atoms, 36 k-points, bands at 90 k-points): 36 s on 16 vCPUs (Intel Xeon).", "r²SCAN single point with band energies (16 atoms, 36 k-points, bands at 6 k-points): 13 s on 4 vCPUs (AMD EPYC).", "HSEsol single point with band energies (16 atoms, 36 k-points, bands at 3 k-points): 4.4 min on 16 vCPUs (AMD EPYC).", "Together these used 2.8 vCPU-hours."]}}